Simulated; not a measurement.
{"material": "amorphous ScTaO₄ on GaAs", "family": "amorphous insulators on silicon, germanium and other cubic channels", "design": {"channel": "GaAs", "host": "Sc", "guest": "Ta", "share": 0.5, "nitrogen": 0}, "what": "one periodic stack of amorphous ScTaO₄ and GaAs(001), with two interfaces", "formula": "Ga48Sc21Ta21As40O96", "method": "A stack is periodic, with two abrupt interfaces on GaAs(001), and has no native oxide, interlayer, hydrogen or fixed charge. Both of the channel's faces end in Ga. The insulator has just enough extra anions to take the electrons of the faces' cut bonds. The insulator was melted and quenched between the faces by the learned potential PET-MAD, with every mass set to 25 u, under restraints that keep the channel whole, its back bonds free of anions, the anions apart and the film unpolarised. Then r²SCAN relaxed it for up to about eight steps at one k-point, with the channel's inner planes held, and lined up the two sides by the potentials at their atoms. The insulator's edges are medians over 6 cells of the glass alone, which PET-MAD quenched and r²SCAN relaxed. They are from PBE0 with 1/ε∞ of exact exchange, in one snapshot of PET-MAD's zero-point and 300 K vibrations. The channel's edges are HSE06's at r²SCAN's lattice, with the valence edge raised as spin–orbit coupling raises r²SCAN's. The code is our DFT code, but for the channel's lattice and spin–orbit shift and the glass's ε∞, which are VASP's.", "check_against_measurements": {"summary": "This method failed its check, against internal photoemission from one group on 12 channels and photoemission from seven groups on silicon. Between channels, a change in the insulator's conduction edge over the channel's valence edge was 0.68 eV off (root mean square), where 0.5 was allowed and predicting no change gives 0.70. A change of insulator was 0.69 eV off for electrons, against 0.64, and 0.87 for holes, against 0.92. Without silica, both were about twice as far off as predicting no change. Against internal photoemission, the conduction edges of insulators other than silica lay 0.5 eV too low on silicon, on average, and 0.5 eV too high on germanium. Barriers for holes were 0.7 eV too high on average, and Al₂O₃'s and HfO₂'s on silicon 0.9 to 2.3 eV too high. Nine of the alloy channels weren't compared, SiGe among them. The channel's gap, which the barrier for electrons subtracts, is unchecked, as are the density, the permittivity and the bonds.", "properties": {}}, "caveats": ["The potential feels no long-range field, and it sets where the ions near the interface end up, and so the interface's dipole. Melting eight pairs again in r²SCAN moved their mean barriers by up to 0.7 eV, and the standard errors leave that out.", "A stack has a gap if r²SCAN gives it over 0.3 eV at its one k-point. The others are averaged in, and the mean is unsound if they are the majority.", "By our own rule, a cell is partly crystallised if its cations' strongest Bragg peak is over half a perfect crystal's. Glassy ones have 0.15 to 0.4 of it, and some lie between.", "The hybrid's gaps of these glasses can miss those of real films by about 2 eV either way. Silica's is 9.9 eV against a measured 8.9 (Afanas'ev and Stesmans, 2000)."], "this_stack": {"electron_barrier_ev": 1.547, "hole_barrier_ev": 2.968, "r2scan_gap_at_one_k_point_ev": 1.851}, "mean_of_all_stacks": {"electron_barrier_ev": 1.449, "hole_barrier_ev": 3.064, "percent_with_a_gap": 100.0}, "partly_crystallised": false, "strongest_bragg_peak_of_the_cations": 0.234, "mean_atom_of_the_channel_faces": {"bonds_to_insulator_anions": 2.0, "bonds_to_insulator_cations": 0.125, "bonds_along_the_face": 0.0, "share_with_under_four_bonds": 0.0}, "largest_force_left_ev_angstrom": 0.492, "quench_ps": 13.8, "structure_from_learned_potential": {"lattice_angstrom": [[11.336, 0.0, 0.0], [0.0, 11.336, 0.0], [0.0, 0.0, 32.113]], "sites_fractional": [["Ga", 0.0146, 0.0362, 0.4475], ["Ga", 0.2514, 0.2122, 0.4422], ["Ga", 0.0045, 0.4794, 0.4322], ["Ga", 0.2765, 0.796, 0.4468], ["Ga", 0.5143, 0.9611, 0.4466], ["Ga", 0.7608, 0.2832, 0.4421], ["Ga", 0.5076, 0.5237, 0.44], ["Ga", 0.7349, 0.7182, 0.4386], ["As", 0.1454, 0.361, 0.3967], ["As", 0.3948, 0.1097, 0.4006], ["As", 0.1229, 0.8878, 0.4026], ["As", 0.366, 0.6364, 0.4005], ["As", 0.6176, 0.3802, 0.3973], ["As", 0.8698, 0.131, 0.4002], ["As", 0.6294, 0.8591, 0.3945], ["As", 0.8831, 0.621, 0.3959], ["Ga", 0.9994, 0.2488, 0.3538], ["Ga", 0.2527, 0.0015, 0.3551], ["Ga", 0.0056, 0.7569, 0.3547], ["Ga", 0.2542, 0.5019, 0.3536], ["Ga", 0.498, 0.2465, 0.3539], ["Ga", 0.751, 0.9991, 0.3544], ["Ga", 0.496, 0.7465, 0.3522], ["Ga", 0.751, 0.4998, 0.3525], ["As", 0.125, 0.125, 0.3089], ["As", 0.375, 0.375, 0.3089], ["As", 0.125, 0.625, 0.3089], ["As", 0.375, 0.875, 0.3089], ["As", 0.625, 0.125, 0.3089], ["As", 0.875, 0.375, 0.3089], ["As", 0.625, 0.625, 0.3089], ["As", 0.875, 0.875, 0.3089], ["Ga", 0.0, 0.0, 0.2648], ["Ga", 0.25, 0.25, 0.2648], ["Ga", 0.0, 0.5, 0.2648], ["Ga", 0.25, 0.75, 0.2648], ["Ga", 0.5, 0.0, 0.2648], ["Ga", 0.75, 0.25, 0.2648], ["Ga", 0.5, 0.5, 0.2648], ["Ga", 0.75, 0.75, 0.2648], ["As", 0.125, 0.375, 0.2206], ["As", 0.375, 0.125, 0.2206], ["As", 0.125, 0.875, 0.2206], ["As", 0.375, 0.625, 0.2206], ["As", 0.625, 0.375, 0.2206], ["As", 0.875, 0.125, 0.2206], ["As", 0.625, 0.875, 0.2206], ["As", 0.875, 0.625, 0.2206], ["Ga", 0.0, 0.25, 0.1765], ["Ga", 0.25, 0.0, 0.1765], ["Ga", 0.0, 0.75, 0.1765], ["Ga", 0.25, 0.5, 0.1765], ["Ga", 0.5, 0.25, 0.1765], ["Ga", 0.75, 0.0, 0.1765], ["Ga", 0.5, 0.75, 0.1765], ["Ga", 0.75, 0.5, 0.1765], ["As", 0.125, 0.125, 0.1324], ["As", 0.375, 0.375, 0.1324], ["As", 0.125, 0.625, 0.1324], ["As", 0.375, 0.875, 0.1324], ["As", 0.625, 0.125, 0.1324], ["As", 0.875, 0.375, 0.1324], ["As", 0.625, 0.625, 0.1324], ["As", 0.875, 0.875, 0.1324], ["Ga", 0.9968, 0.0057, 0.0866], ["Ga", 0.2478, 0.25, 0.0865], ["Ga", 0.9895, 0.5074, 0.0877], ["Ga", 0.2369, 0.7643, 0.0918], ["Ga", 0.4978, 0.0044, 0.0858], ["Ga", 0.7472, 0.2565, 0.0875], ["Ga", 0.5009, 0.4991, 0.0893], ["Ga", 0.7502, 0.751, 0.0865], ["As", 0.1085, 0.3748, 0.0475], ["As", 0.3754, 0.1336, 0.0381], ["As", 0.1234, 0.8816, 0.0412], ["As", 0.3667, 0.6357, 0.056], ["As", 0.6219, 0.3815, 0.0408], ["As", 0.8796, 0.1433, 0.0433], ["As", 0.6285, 0.8785, 0.0428], ["As", 0.8621, 0.6245, 0.0371], ["Ga", 0.968, 0.2961, 0.9941], ["Ga", 0.2718, 0.9826, 0.9961], ["Ga", 0.018, 0.7304, 0.0001], ["Ga", 0.2363, 0.5131, 0.0164], ["Ga", 0.5252, 0.2416, 0.9929], ["Ga", 0.7413, 0.0328, 0.0036], ["Ga", 0.4703, 0.7638, 0.01], ["Ga", 0.7442, 0.484, 0.9868], ["O", 0.0721, 0.258, 0.9544], ["Sc", 0.9189, 0.3712, 0.6281], ["O", 0.8482, 0.3364, 0.5699], ["Sc", 0.56, 0.5093, 0.6154], ["O", 0.3923, 0.8829, 0.4695], ["Sc", 0.4331, 0.8186, 0.9196], ["O", 0.3149, 0.2621, 0.4935], ["Ta", 0.3981, 0.991, 0.8088], ["O", 0.7806, 0.8841, 0.7489], ["O", 0.6301, 0.8087, 0.8136], ["O", 0.322, 0.0241, 0.7578], ["Sc", 0.1957, 0.9396, 0.887], ["Ta", 0.9027, 0.1077, 0.6763], ["O", 0.6355, 0.0043, 0.4833], ["Ta", 0.1838, 0.9954, 0.6305], ["Ta", 0.6429, 0.5966, 0.8793], ["Sc", 0.4874, 0.2851, 0.879], ["O", 0.4746, 0.4792, 0.8853], ["O", 0.0728, 0.5935, 0.8799], ["Ta", 0.8683, 0.6294, 0.6638], ["O", 0.2624, 0.3179, 0.5669], ["O", 0.9161, 0.0093, 0.4916], ["Ta", 0.7356, 0.9318, 0.8096], ["O", 0.0396, 0.5141, 0.4893], ["Ta", 0.6665, 0.0308, 0.9175], ["Ta", 0.1631, 0.0288, 0.7331], ["O", 0.8027, 0.0057, 0.9515], ["Ta", 0.6022, 0.5818, 0.7132], ["Sc", 0.8179, 0.6719, 0.5696], ["O", 0.3629, 0.1572, 0.8236], ["O", 0.7614, 0.6613, 0.7111], ["O", 0.7939, 0.6528, 0.872], ["Sc", 0.7278, 0.9427, 0.6075], ["O", 0.4021, 0.4062, 0.8119], ["O", 0.9132, 0.5594, 0.6116], ["O", 0.7958, 0.9781, 0.6659], ["O", 0.3579, 0.8231, 0.7976], ["O", 0.022, 0.6915, 0.7915], ["O", 0.1943, 0.9051, 0.6932], ["O", 0.6244, 0.1225, 0.9757], ["Sc", 0.2888, 0.4989, 0.7677], ["O", 0.6018, 0.565, 0.8215], ["Ta", 0.2091, 0.2224, 0.8257], ["O", 0.5523, 0.0158, 0.7955], ["O", 0.7489, 0.8372, 0.5578], ["O", 0.7476, 0.0928, 0.7863], ["O", 0.3577, 0.0161, 0.6403], ["O", 0.5796, 0.9921, 0.7137], ["Sc", 0.1946, 0.197, 0.9243], ["Sc", 0.7002, 0.2225, 0.578], ["O", 0.02, 0.0457, 0.6408], ["O", 0.6414, 0.3552, 0.616], ["O", 0.2629, 0.366, 0.7292], ["O", 0.6215, 0.3334, 0.8387], ["Sc", 0.5021, 0.7075, 0.7931], ["O", 0.8565, 0.3857, 0.9697], ["O", 0.4099, 0.4745, 0.5816], ["O", 0.7352, 0.9872, 0.8656], ["Sc", 0.949, 0.8447, 0.7575], ["O", 0.1381, 0.1233, 0.4709], ["O", 0.1792, 0.5542, 0.5649], ["O", 0.7916, 0.8047, 0.4805], ["O", 0.7998, 0.7525, 0.6337], ["O", 0.7687, 0.0598, 0.559], ["O", 0.5311, 0.1894, 0.6834], ["O", 0.538, 0.7158, 0.8826], ["Ta", 0.632, 0.1256, 0.7462], ["O", 0.4683, 0.6647, 0.9619], ["O", 0.3553, 0.4402, 0.9875], ["O", 0.1688, 0.8369, 0.6203], ["O", 0.5358, 0.2617, 0.7586], ["Sc", 0.9603, 0.7178, 0.8503], ["O", 0.2879, 0.5477, 0.9199], ["O", 0.2534, 0.5891, 0.6472], ["O", 0.7381, 0.3224, 0.5007], ["Sc", 0.6848, 0.8373, 0.6974], ["O", 0.0035, 0.6975, 0.6885], ["Ta", 0.2486, 0.4593, 0.6115], ["O", 0.9023, 0.365, 0.4538], ["O", 0.1263, 0.8908, 0.7705], ["O", 0.178, 0.3843, 0.8183], ["Sc", 0.4188, 0.3195, 0.6998], ["O", 0.5612, 0.7366, 0.7352], ["Ta", 0.1873, 0.7427, 0.7946], ["Ta", 0.1499, 0.6603, 0.9246], ["Sc", 0.2911, 0.472, 0.8607], ["Sc", 0.6583, 0.5003, 0.515], ["O", 0.8896, 0.8644, 0.8178], ["Sc", 0.154, 0.3028, 0.6833], ["Ta", 0.0995, 0.6363, 0.5239], ["O", 0.2766, 0.6137, 0.8206], ["O", 0.6379, 0.6035, 0.4635], ["Ta", 0.9036, 0.3847, 0.5161], ["O", 0.1434, 0.156, 0.7783], ["O", 0.588, 0.6351, 0.6582], ["O", 0.8337, 0.5385, 0.5223], ["O", 0.1431, 0.1211, 0.8678], ["O", 0.1214, 0.8142, 0.8502], ["O", 0.2213, 0.0298, 0.9434], ["O", 0.53, 0.2658, 0.5485], ["Sc", 0.6912, 0.3211, 0.6741], ["O", 0.3621, 0.9476, 0.8672], ["O", 0.4632, 0.5444, 0.7541], ["Ta", 0.5642, 0.4104, 0.7929], ["O", 0.6509, 0.5814, 0.5684], ["O", 0.559, 0.1397, 0.8945], ["O", 0.1974, 0.131, 0.6864], ["O", 0.22, 0.6639, 0.7426], ["O", 0.674, 0.4558, 0.7487], ["O", 0.1848, 0.0699, 0.5789], ["Ta", 0.4047, 0.3532, 0.5345], ["Ta", 0.5139, 0.0346, 0.6552], ["O", 0.2545, 0.7872, 0.9162], ["O", 0.8141, 0.4579, 0.6719], ["O", 0.1982, 0.7239, 0.4908], ["O", 0.8124, 0.2128, 0.6365], ["O", 0.6462, 0.5291, 0.9378], ["O", 0.6013, 0.0887, 0.6106], ["O", 0.3842, 0.8738, 0.9805], ["O", 0.7553, 0.1842, 0.7133], ["O", 0.5014, 0.3299, 0.9442], ["O", 0.5788, 0.9039, 0.9309], ["O", 0.0396, 0.2981, 0.5273], ["O", 0.5857, 0.8851, 0.6447], ["O", 0.5391, 0.4342, 0.6833], ["O", 0.4773, 0.4599, 0.4944], ["Sc", 0.1722, 0.1911, 0.533], ["O", 0.9818, 0.7229, 0.5465], ["Ta", 0.4485, 0.5019, 0.9447], ["O", 0.9831, 0.2611, 0.6845], ["Ta", 0.7717, 0.9481, 0.5107], ["O", 0.0207, 0.7578, 0.9424], ["O", 0.3143, 0.3436, 0.6504], ["O", 0.0988, 0.3947, 0.6301], ["Sc", 0.1738, 0.732, 0.6738], ["O", 0.2958, 0.2997, 0.8847], ["O", 0.9866, 0.0229, 0.7252], ["O", 0.1389, 0.6099, 0.9836]]}, "structure_after_r2scan": {"lattice_angstrom": [[11.336, 0.0, 0.0], [0.0, 11.336, 0.0], [0.0, 0.0, 32.113]], "sites_fractional": [["Ga", 0.0146, 0.0362, 0.4472], ["Ga", 0.2496, 0.2139, 0.4415], ["Ga", 0.0043, 0.4789, 0.4317], ["Ga", 0.2788, 0.7953, 0.4452], ["Ga", 0.514, 0.9637, 0.4443], ["Ga", 0.7613, 0.2811, 0.4406], ["Ga", 0.5084, 0.5239, 0.4392], ["Ga", 0.7356, 0.7187, 0.4376], ["As", 0.1452, 0.3615, 0.3961], ["As", 0.394, 0.1116, 0.4001], ["As", 0.123, 0.8874, 0.4024], ["As", 0.3666, 0.6356, 0.3999], ["As", 0.6178, 0.3799, 0.3967], ["As", 0.8703, 0.1299, 0.3995], ["As", 0.6302, 0.8591, 0.3935], ["As", 0.8837, 0.6206, 0.3954], ["Ga", 0.9992, 0.249, 0.3535], ["Ga", 0.2525, 0.0014, 0.355], ["Ga", 0.0061, 0.7569, 0.3545], ["Ga", 0.2543, 0.502, 0.3532], ["Ga", 0.498, 0.247, 0.3534], ["Ga", 0.7514, 0.9991, 0.354], ["Ga", 0.496, 0.746, 0.3519], ["Ga", 0.7509, 0.4999, 0.3524], ["As", 0.125, 0.125, 0.3089], ["As", 0.375, 0.375, 0.3089], ["As", 0.125, 0.625, 0.3089], ["As", 0.375, 0.875, 0.3089], ["As", 0.625, 0.125, 0.3089], ["As", 0.875, 0.375, 0.3089], ["As", 0.625, 0.625, 0.3089], ["As", 0.875, 0.875, 0.3089], ["Ga", 0.0, 0.0, 0.2648], ["Ga", 0.25, 0.25, 0.2648], ["Ga", 0.0, 0.5, 0.2648], ["Ga", 0.25, 0.75, 0.2648], ["Ga", 0.5, 0.0, 0.2648], ["Ga", 0.75, 0.25, 0.2648], ["Ga", 0.5, 0.5, 0.2648], ["Ga", 0.75, 0.75, 0.2648], ["As", 0.125, 0.375, 0.2206], ["As", 0.375, 0.125, 0.2206], ["As", 0.125, 0.875, 0.2206], ["As", 0.375, 0.625, 0.2206], ["As", 0.625, 0.375, 0.2206], ["As", 0.875, 0.125, 0.2206], ["As", 0.625, 0.875, 0.2206], ["As", 0.875, 0.625, 0.2206], ["Ga", 0.0, 0.25, 0.1765], ["Ga", 0.25, 0.0, 0.1765], ["Ga", 0.0, 0.75, 0.1765], ["Ga", 0.25, 0.5, 0.1765], ["Ga", 0.5, 0.25, 0.1765], ["Ga", 0.75, 0.0, 0.1765], ["Ga", 0.5, 0.75, 0.1765], ["Ga", 0.75, 0.5, 0.1765], ["As", 0.125, 0.125, 0.1324], ["As", 0.375, 0.375, 0.1324], ["As", 0.125, 0.625, 0.1324], ["As", 0.375, 0.875, 0.1324], ["As", 0.625, 0.125, 0.1324], ["As", 0.875, 0.375, 0.1324], ["As", 0.625, 0.625, 0.1324], ["As", 0.875, 0.875, 0.1324], ["Ga", 0.996, 0.0048, 0.0862], ["Ga", 0.2485, 0.2479, 0.0865], ["Ga", 0.9889, 0.5066, 0.0877], ["Ga", 0.2346, 0.7656, 0.0921], ["Ga", 0.498, 0.0026, 0.086], ["Ga", 0.7492, 0.2524, 0.0868], ["Ga", 0.5036, 0.4952, 0.0898], ["Ga", 0.7514, 0.7499, 0.0863], ["As", 0.1066, 0.37, 0.0481], ["As", 0.3707, 0.1239, 0.0374], ["As", 0.1195, 0.8773, 0.0401], ["As", 0.3633, 0.6292, 0.0594], ["As", 0.6181, 0.3716, 0.0405], ["As", 0.8763, 0.1353, 0.041], ["As", 0.627, 0.876, 0.0426], ["As", 0.8588, 0.6184, 0.0363], ["Ga", 0.9715, 0.2876, 0.9945], ["Ga", 0.2713, 0.9686, 0.9945], ["Ga", 0.0159, 0.7237, 0.9996], ["Ga", 0.235, 0.5097, 0.0184], ["Ga", 0.5182, 0.229, 0.993], ["Ga", 0.7351, 0.0253, 0.0001], ["Ga", 0.4694, 0.7533, 0.0145], ["Ga", 0.7426, 0.4681, 0.9872], ["O", 0.076, 0.2431, 0.9556], ["Sc", 0.9142, 0.3679, 0.6267], ["O", 0.8421, 0.3345, 0.5679], ["Sc", 0.5652, 0.5116, 0.6144], ["O", 0.3949, 0.8823, 0.4673], ["Sc", 0.4397, 0.7864, 0.9241], ["O", 0.3119, 0.265, 0.4925], ["Ta", 0.3819, 0.9849, 0.8018], ["O", 0.7707, 0.8728, 0.7478], ["O", 0.5889, 0.8107, 0.8103], ["O", 0.2983, 0.0094, 0.7524], ["Sc", 0.1855, 0.9254, 0.885], ["Ta", 0.8935, 0.1038, 0.6731], ["O", 0.6375, 0.0063, 0.4804], ["Ta", 0.1733, 0.9902, 0.6297], ["Ta", 0.6419, 0.5576, 0.8782], ["Sc", 0.4803, 0.2887, 0.8792], ["O", 0.4575, 0.4728, 0.888], ["O", 0.0888, 0.5708, 0.8808], ["Ta", 0.844, 0.6252, 0.6602], ["O", 0.2632, 0.3153, 0.5665], ["O", 0.9152, 0.0137, 0.4914], ["Ta", 0.7198, 0.9074, 0.8074], ["O", 0.0393, 0.5143, 0.4884], ["Ta", 0.6568, 0.0279, 0.9125], ["Ta", 0.1341, 0.0108, 0.7318], ["O", 0.7865, 0.9857, 0.9477], ["Ta", 0.6117, 0.5723, 0.7152], ["Sc", 0.8188, 0.6742, 0.5661], ["O", 0.345, 0.1516, 0.8149], ["O", 0.775, 0.6644, 0.7183], ["O", 0.7969, 0.6009, 0.8705], ["Sc", 0.7171, 0.9364, 0.6057], ["O", 0.4034, 0.3927, 0.8155], ["O", 0.9, 0.5544, 0.6102], ["O", 0.7826, 0.9761, 0.664], ["O", 0.3327, 0.815, 0.7912], ["O", 0.0145, 0.6501, 0.7934], ["O", 0.1704, 0.893, 0.69], ["O", 0.6202, 0.1171, 0.9723], ["Sc", 0.2756, 0.4784, 0.7701], ["O", 0.5742, 0.5783, 0.8207], ["Ta", 0.1945, 0.2105, 0.8245], ["O", 0.5378, 0.0195, 0.7909], ["O", 0.7419, 0.8354, 0.5548], ["O", 0.7456, 0.0725, 0.7857], ["O", 0.3485, 0.0113, 0.6412], ["O", 0.5774, 0.9911, 0.7118], ["Sc", 0.1946, 0.1817, 0.9237], ["Sc", 0.6948, 0.2192, 0.5755], ["O", 0.0062, 0.0345, 0.6371], ["O", 0.6318, 0.3544, 0.6129], ["O", 0.2565, 0.3504, 0.7288], ["O", 0.6304, 0.3811, 0.8481], ["Sc", 0.4722, 0.6967, 0.7886], ["O", 0.862, 0.3792, 0.97], ["O", 0.4129, 0.4706, 0.5817], ["O", 0.7275, 0.9654, 0.8628], ["Sc", 0.9088, 0.7616, 0.7542], ["O", 0.1383, 0.1232, 0.47], ["O", 0.1831, 0.5508, 0.563], ["O", 0.7965, 0.8069, 0.4784], ["O", 0.8007, 0.76, 0.6297], ["O", 0.7608, 0.0564, 0.5582], ["O", 0.5196, 0.1911, 0.6856], ["O", 0.5623, 0.6922, 0.8918], ["Ta", 0.6337, 0.1209, 0.7473], ["O", 0.476, 0.6483, 0.9675], ["O", 0.358, 0.4324, 0.9926], ["O", 0.161, 0.8314, 0.6163], ["O", 0.5564, 0.2649, 0.764], ["Sc", 0.9532, 0.6826, 0.8507], ["O", 0.2863, 0.5368, 0.9252], ["O", 0.2523, 0.5878, 0.6452], ["O", 0.7369, 0.3219, 0.4985], ["Sc", 0.6742, 0.8372, 0.6954], ["O", 0.986, 0.6827, 0.6859], ["Ta", 0.2473, 0.4566, 0.61], ["O", 0.9029, 0.3627, 0.4524], ["O", 0.0887, 0.8581, 0.7631], ["O", 0.1737, 0.3764, 0.8162], ["Sc", 0.4148, 0.3288, 0.6997], ["O", 0.5496, 0.7222, 0.7309], ["Ta", 0.1729, 0.7283, 0.7922], ["Ta", 0.1539, 0.6524, 0.9253], ["Sc", 0.2757, 0.4663, 0.8634], ["Sc", 0.6571, 0.4992, 0.5134], ["O", 0.8523, 0.8017, 0.8156], ["Sc", 0.1511, 0.2908, 0.6803], ["Ta", 0.1035, 0.6355, 0.5223], ["O", 0.2792, 0.6046, 0.8197], ["O", 0.6383, 0.6042, 0.4623], ["Ta", 0.9018, 0.3833, 0.5147], ["O", 0.125, 0.1361, 0.7792], ["O", 0.6406, 0.627, 0.6589], ["O", 0.8325, 0.5371, 0.5205], ["O", 0.1344, 0.1108, 0.8681], ["O", 0.107, 0.7967, 0.8475], ["O", 0.2217, 0.013, 0.9413], ["O", 0.5291, 0.261, 0.5449], ["Sc", 0.6832, 0.3094, 0.67], ["O", 0.3352, 0.9509, 0.8574], ["O", 0.459, 0.5209, 0.7523], ["Ta", 0.5611, 0.4168, 0.7957], ["O", 0.6511, 0.5823, 0.5668], ["O", 0.5863, 0.1578, 0.8863], ["O", 0.1787, 0.1155, 0.6852], ["O", 0.2078, 0.6367, 0.7436], ["O", 0.6809, 0.4675, 0.7546], ["O", 0.1798, 0.0713, 0.5794], ["Ta", 0.4047, 0.3523, 0.5336], ["Ta", 0.5047, 0.0346, 0.6551], ["O", 0.2619, 0.7732, 0.9111], ["O", 0.8026, 0.4495, 0.6714], ["O", 0.2011, 0.7228, 0.489], ["O", 0.8015, 0.2118, 0.6333], ["O", 0.6388, 0.4975, 0.939], ["O", 0.5924, 0.0911, 0.6113], ["O", 0.3797, 0.8531, 0.982], ["O", 0.7518, 0.1806, 0.7115], ["O", 0.4813, 0.3117, 0.9437], ["O", 0.537, 0.9257, 0.9208], ["O", 0.0384, 0.2987, 0.5268], ["O", 0.5738, 0.8821, 0.6436], ["O", 0.5431, 0.4398, 0.6821], ["O", 0.4767, 0.4606, 0.4936], ["Sc", 0.1707, 0.1911, 0.5325], ["O", 0.9838, 0.7195, 0.5451], ["Ta", 0.4477, 0.4883, 0.9484], ["O", 0.9778, 0.2588, 0.6776], ["Ta", 0.7704, 0.9489, 0.5088], ["O", 0.023, 0.7499, 0.9408], ["O", 0.3126, 0.3412, 0.6504], ["O", 0.0976, 0.3933, 0.6278], ["Sc", 0.1552, 0.7259, 0.6679], ["O", 0.2874, 0.2883, 0.8822], ["O", 0.9689, 0.0402, 0.7221], ["O", 0.14, 0.6089, 0.985]]}, "definitions": "The barrier for holes is the channel's valence edge less the insulator's, and that for electrons is the insulator's conduction edge less the channel's. By our own rule, the glass's valence edge passes over one filled level for every 20 anions, which in oxides usually puts it 0.2 to 0.7 eV under the highest, and with nitrogen can put it further. Its conduction edge passes over up to as many empty levels that are spread over fewer than ten atoms.", "run_times": ["r²SCAN and HSE06 on the channel's crystal in our DFT code (8 atoms): 46 s on 16 vCPUs (Intel Xeon).", "melt, quench and vibrations of the glass with PET-MAD, 6 runs (102 atoms): 1,487 to 1,581 s each on 4 vCPUs (AMD EPYC).", "r²SCAN relaxation of the glass in our DFT code, 6 runs (102 atoms): 207 to 460 s each on 16 vCPUs (AMD EPYC).", "levels of the glass in our DFT code, once with HSE06 and twice with dielectric-dependent PBE0, 6 runs (102 atoms): 228 to 411 s each on 16 vCPUs (AMD EPYC).", "melt and quench of the insulator on the channel with PET-MAD, 10 runs (226 atoms): 925 to 1,587 s each on 16 vCPUs (AMD EPYC, Intel Xeon).", "r²SCAN relaxation of the stack in our DFT code, 10 runs (226 atoms): 257 to 800 s each on 16 vCPUs (AMD EPYC, Intel Xeon)."]}